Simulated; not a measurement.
{"formula": "RaThAs2", "space_group": "R-3m", "property": "electric field gradients and quadrupole couplings", "method": {"name": "r²SCAN+rVV10", "program": "dft", "known_error": "In our tests on 74 crystals, 83 quadrupole couplings of various elements lay typically 10% from the measured ones, and within 25% four times in five, though small ones can be far off."}, "notes": ["The gradients are for atoms at rest. Vzz is the tensor's principal value of largest size. A coupling is the size of eQVzz/h, for the isotope's tabulated quadrupole moment Q (Stone, IAEA, INDC(NDS)-0833, 2021).", "Spin–orbit coupling is left out, which can move the gradients at and beside Th. In our tests it moved some heavy elements' by next to nothing, and Bi's in Bi₂Se₃ by over half.", "We haven't compared a gradient at Ra and Th with measurement, so the known error doesn't cover it.", "The remaining notes are on the crystal's structure and ground state.", "Nearly all the compounds of Ra from which the hull is built are copies of like elements' compounds, so a missing competing phase is likelier than usual.", "With spin–orbit coupling a gap in r²SCAN+rVV10 is usually too narrow, so it needn't be nearer the real one than the gap without."], "caution": "The crystal's structure or ground state is in some doubt; see the notes after the results.", "structure": {"cell": {"a": 4.448, "c": 23.076}, "sites": [["Ra", "3a", 0, 0, 0], ["Th", "3b", 0, 0, 0.5], ["As", "6c", 0, 0, 0.2353]], "relaxed_in": "r²SCAN+rVV10", "starting_structure": "a guess, made by putting other elements into another crystal's structure, with its cell estimated from like compounds, by learned potentials and a fit to DFT's volumes"}, "values": {"sites": {"Ra": {"Vzz_1e21_V_per_m2": -19.0, "asymmetry": 0.0}, "Th": {"Vzz_1e21_V_per_m2": 8.16, "asymmetry": 0.0, "isotope": "229Th", "quadrupole_coupling_size_MHz": 613, "highest_NQR_line_MHz": 184}, "As": {"Vzz_1e21_V_per_m2": 1.38, "asymmetry": 0.0, "Vzz_axis": "along c", "isotope": "75As", "quadrupole_coupling_size_MHz": 10.4, "highest_NQR_line_MHz": 5.19}}}, "ground_state": {"method": "r²SCAN+rVV10", "program": "dft", "energy_above_hull_meV_per_atom": 0, "magnetic_order": "none"}, "notes_on_the_results": {"notes": ["By Löwdin's projections, As's p orbital along the axis of Vzz holds 1.31 electrons, and the two across it 1.32 each on average. These counts move charge from anions to cations, so they compare only between sites with like neighbours, and to about 0.03 electron. In our tests an imbalance of under 0.2 electron followed the gradient poorly.", "The remaining notes are on the crystal's structure and ground state.", "At its size, the gap in r²SCAN+rVV10 is typically 20 to 40% too narrow, by our tests, and can be under half the real one."]}, "run_times": {"this_property": ["r²SCAN+rVV10 single point with electric field gradients (4 atoms, 338 k-points): 15 s on 4 vCPUs (Intel Xeon).", "r²SCAN+rVV10 single point (4 atoms, 338 k-points): 17 s on 4 vCPUs (Intel Xeon).", "Together these used 2.1 vCPU-minutes."]}}